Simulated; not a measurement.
{"formula": "La2IrAl3", "space_group": "P6_3/mmc", "property": "Mössbauer parameters", "of": {"nucleus": "193Ir"}, "method": {"name": "r²SCAN", "program": "dft", "known_error": "These runs use the DFT code's usual PAW data, as the ground state did."}, "notes": ["The hyperfine field rests on the calculated magnetic order, leaves out its orbital and dipolar parts, which can be as large, and isn't given as a value. It has hardly been tested at this nucleus, and may be several times off.", "Spin–orbit coupling is left out, which can move the gradients at and beside Ir. In our tests it moved some heavy elements' by next to nothing, and Bi's in Bi₂Se₃ by over half.", "The gradients are those of the magnetic state, whose order, uneven filling of the orbitals or slight distortion can give a site a gradient or an asymmetry that the structure's symmetry forbids.", "The line was fitted to shifts from −2.26 to +0.26 mm/s, so one outside that range may be further off."], "caution": "The crystal's structure or ground state is in some doubt; see the notes after the results.", "values": {"sites": {"Ir": {"isomer_shift_mm_per_s": 0.3, "quadrupole_splitting_mm_per_s": 0.78, "Vzz_1e21_V_per_m2": 5.05, "asymmetry": 0, "Vzz_axis": "along c", "contact_hyperfine_field_T": null}}}, "structure": {"cell": {"a": 5.814, "c": 8.687}, "sites": [["La", "4f", "1/3", "2/3", 0.0442], ["Ir", "2a", 0, 0, 0], ["Al", "6h", 0.8461, 0.6922, 0.25]], "relaxed_in": "r²SCAN", "starting_structure": "a calculated one from the Alexandria database"}, "ground_state": {"method": "r²SCAN", "program": "dft", "energy_above_hull_meV_per_atom": 20, "magnetic_order": "ferromagnetic", "kind_of_order_is_decided_in_this_method": false}, "notes_on_the_results": {"notes": ["The parameters are for atoms at rest. Velocities are for the γ ray of 73 keV. The splitting has the sign of eQVzz, for the ground level's tabulated quadrupole moment Q of +751 mb (Stone, IAEA, INDC(NDS)-0833, 2021).", "At Ir the calculation gives a contact hyperfine field of +2.7 T, counted as positive along the crystal's net spin moment.", "By Löwdin's projections in the DFT code, Ir's d orbitals hold 8.03 electrons, and dxy + dx²−y² − (dxz + dyz)/2 − dz² is +0.12, with z along the axis of Vzz. These counts move charge from anions to cations, so they compare only between sites with like neighbours, and to about 0.03 electron. A positive imbalance makes Vzz more positive, but uneven p orbitals, which aren't counted, often outweigh it.", "The isomer shift is against Ir metal, from the density at the nucleus by a straight line that is fitted to the measured shifts of 7 sites. So few sites make the known error itself unsure, and five of them are complex ions, which we calculated in salts of our own choice.", "The remaining notes are on the crystal's structure and ground state.", "The magnetic order is undecided, since the lowest states are too close to rank with confidence. DFT often gives a metal weak moments that the real one lacks, so this one's may not be real."]}, "run_times": {"this_property": ["r²SCAN single point with electric field gradients (12 atoms, 968 k-points, spin-polarised): 1.7 min on 4 vCPUs (Intel Xeon).", "r²SCAN single point with electric field gradients on a coarser k-mesh as a check (12 atoms, 486 k-points, spin-polarised): 2.8 min on 4 vCPUs (Intel Xeon).", "r²SCAN single point (12 atoms, 486 k-points, spin-polarised): 29 s on 16 vCPUs (AMD EPYC).", "Together these used 26 vCPU-minutes."]}}